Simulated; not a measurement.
{"conductor": "TiSi (FeB type)", "space_group": "Pnma (62)", "shape": "a free-standing wire along [010]", "atoms_in_the_bare_cut's_repeat": "Ti7Si7", "nominal_diameter_nm_at_r²SCAN's_lattice": 0.85, "series": ["The wires of TiSi (FeB type) along [010]", "Conductors' bare wires of about 0.8 nm in diameter"], "about": "The ballistic conductance counts the channels that are open along the current, with the atoms at rest. It's the most that this perfect periodic structure could pass, with ideal contacts, and isn't a resistivity: a real line conducts far less once it's longer than a mean free path, and roughness can scatter its surface's states most.", "method": "Plane-wave PAW DFT in VASP, in r²SCAN, PBEsol and RPBE, at 450 eV, with the datasets Si and Ti_pv, about 11 Å of vacuum and no dipole correction. The structure is r²SCAN's, and in PBEsol and RPBE it's scaled evenly to that method's own bulk volume, without being relaxed again. The self-consistent run, which gives the work function, has a Gaussian smearing of 0.06 eV, and k-points that span 60 Å or more. In its fixed potential we took the bands and their slopes at 54 k-points in r²SCAN, on a mesh that is 3 times as fine near the Fermi level. Our own script then continued each level linearly across its cell of that mesh, found the chemical potential at 300 K, and averaged the number of open channels over the electrons' energies. The bulk's values are calculated likewise, along the same direction. The nominal diameter and cross-section are those of a cylinder that holds the conductor's atoms at the bulk's mean volume for an atom. The excess energy is at 0 K, over as much of the bulk crystal as its atoms make. 1 fΩ m² is 10⁻¹⁵ Ω m², and one quantum is 77.5 µS.", "structure_found_by": "Of the round cuts of about this diameter through the crystal, we took the one that breaks the fewest bonds for its girth and keeps near the formula, by a count of bonds and not by DFT. It keeps r²SCAN's bulk lattice along its axis, in the shortest repeat. PBEsol relaxed all its atoms, both as cut and from a shaken start with no symmetry. The shaken one ended no lower, to within 6 meV, so r²SCAN then relaxed the other. Longer repeats and other packings weren't searched, so it needn't be the lowest form, and a real wire might reconstruct or break up. r²SCAN's relaxation has 0.1 eV of smearing, and k-points that span 80 Å or more. With those it also tried a start with parallel moments and one with mixed signs. The cell is 0.543 eV lower with moments, so it was relaxed again with them, and the other methods start from those. Each method's final run also started from larger moments, whose state is taken, with no further relaxation, if it's over 3 meV lower. r²SCAN was also searched again with its final run's settings, from parallel and mixed moments, and the lowest settled state is taken if it's over 3 meV lower, in that method alone and with no further relaxation. Another magnetic order may be lower still.", "tests": "Our sums gave free electrons' exact conductance within 1% in one, two and three dimensions, but they can miscount at a node or a small gap, usually upwards, unless the mesh there is very fine. Several metals' bulk conductances are within about 1% of those that a second code, our DFT code, gave by another method, and CoSi's and CuAl2's within 3%. A finer mesh moved most tested bulks' by at most about 1%. In six wires, of Cu, Ru, Mo, NiAl, CoSi and NbAs, a cutoff of 600 eV, 5 Å more vacuum or denser k-points in the self-consistent run moved r²SCAN's conductance by at most 1.3%, its excess energy by 0.2% and its work function by 0.09 eV (2%). Two other settings matter more. ", "lab_check": "The conductance hasn't been checked against measurements. The work functions missed our check, on 24 clean faces of ten elements, in films of 1.5 nm or more, against Derry, Kern and Worth's recommended values (as arXiv:1902.07811 quotes them). On average r²SCAN's were 0.28 eV (5.9%) off, PBEsol's 0.20 eV (4.2%) and RPBE's 0.41 eV (8.7%), mostly too low, where our mark was 5%. Their changes between faces were 38 to 43% off, against a mark of 35%, though about 89% had the right sign.", "doubts": ["Some of these results are doubtful; see the notes after them."], "results": {"r²SCAN": {"ballistic_conductance_along": {"[010]": {"in_quanta_of_2e2_over_h": 2.5, "per_area_of_the_cross_section_per_fOhm_m2": 0.341, "the_bulk's_per_fOhm_m2": 0.251, "over_the_bulk's": 1.36, "quanta_with_the_chemical_potential_shifted_by_eV": {"-0.2": 2.29, "-0.1": 3.47, "+0.1": 2.18, "+0.2": 2.3}, "percent_in_the_up_spin": 57, "conductivity_over_the_bulk's_if_all_states_had_one_lifetime": 0.845}}, "density_of_states_at_the_chemical_potential_per_eV_and_atom_of_the_conductor": 0.612, "the_bulk's_density_of_states": 0.239, "work_function_eV": 3.81, "excess_energy_eV_per_atom": 1.038, "excess_energy_per_nominal_surface_J_m2": 2.4, "moments_in_the_atoms'_spheres_muB": {"least": -0.04, "most": 1.51, "sum": 3.99}}, "PBEsol": {"lengths_scaled_by": 0.9945, "ballistic_conductance_along": {"[010]": {"in_quanta_of_2e2_over_h": 3.28, "per_area_of_the_cross_section_per_fOhm_m2": 0.452, "the_bulk's_per_fOhm_m2": 0.263, "over_the_bulk's": 1.72, "quanta_with_the_chemical_potential_shifted_by_eV": {"-0.2": 3.3, "-0.1": 3.23, "+0.1": 3.88, "+0.2": 2.21}, "percent_in_the_up_spin": 59, "conductivity_over_the_bulk's_if_all_states_had_one_lifetime": 0.994}}, "density_of_states_at_the_chemical_potential_per_eV_and_atom_of_the_conductor": 0.79, "the_bulk's_density_of_states": 0.261, "work_function_eV": 3.87, "excess_energy_eV_per_atom": 1.11, "excess_energy_per_nominal_surface_J_m2": 2.59, "moments_in_the_atoms'_spheres_muB": {"least": -0.02, "most": 1.23, "sum": 2.71}}, "RPBE": {"lengths_scaled_by": 1.0103, "ballistic_conductance_along": {"[010]": {"in_quanta_of_2e2_over_h": 3.55, "per_area_of_the_cross_section_per_fOhm_m2": 0.474, "the_bulk's_per_fOhm_m2": 0.252, "over_the_bulk's": 1.88, "quanta_with_the_chemical_potential_shifted_by_eV": {"-0.2": 3.17, "-0.1": 3.09, "+0.1": 3.27, "+0.2": 2.22}, "percent_in_the_up_spin": 55, "conductivity_over_the_bulk's_if_all_states_had_one_lifetime": 1.25}}, "density_of_states_at_the_chemical_potential_per_eV_and_atom_of_the_conductor": 0.742, "the_bulk's_density_of_states": 0.273, "work_function_eV": 3.73, "excess_energy_eV_per_atom": 0.931, "excess_energy_per_nominal_surface_J_m2": 2.11, "moments_in_the_atoms'_spheres_muB": {"least": -0.02, "most": 1.32, "sum": 3.07}}}, "agreement_on_the_conductance_per_area": {"[010]": {"range_across_methods_as_percent_of_their_mean": 31, "it_is": "above the bulk's in every method"}}, "inside_the_wire": {"about": "In r²SCAN. The shares of the conductance along [010] weigh each state by its projections on the atoms' spheres, which favour d orbitals.", "a_bond_joins_atoms_of_the_ideal_cut_within_A": 3.08, "percent_of_the_bulk's_bonds_lost": 29, "mean_change_in_a_bond's_length_percent": 0.0, "widest_distance_across_between_nuclei_A": 7.6, "percent_of_atoms_that_lost_a_bond": 86, "percent_of_the_conductance_on_those": 92}, "structure_in_r²SCAN": {"repeat_A": [[3.633, 0.0, 0.0]], "currents'_directions": {"[010]": [1.0, 0.0, 0.0]}, "atoms_A": [["Ti", 0.908, 4.578, 9.116], ["Si", 2.725, 5.675, 7.783], ["Ti", 2.725, 3.318, 6.875], ["Si", 0.908, 7.327, 8.284], ["Si", 2.725, 4.503, 10.982], ["Si", 0.908, 2.099, 8.152], ["Ti", 2.725, 6.888, 10.092], ["Ti", 0.908, 5.702, 6.06], ["Ti", 2.725, 2.2, 9.817], ["Si", 0.908, 3.131, 11.545], ["Si", 0.908, 3.29, 4.814], ["Ti", 2.725, 7.864, 6.502], ["Ti", 0.908, 5.923, 11.934], ["Si", 2.725, 4.701, 4.436]], "their_moments_muB": [-0.04, -0.02, 0.17, -0.04, -0.03, -0.02, 0.63, 0.4, 0.16, -0.01, 0.0, 1.51, 1.27, 0.03]}, "notes_on_the_results": {"doubts": ["It has moments in r²SCAN, unlike the bulk in these runs. r²SCAN tends to overestimate a metal's moments, so they may be too large or spurious."]}, "run_times": ["r²SCAN relaxation of a bulk crystal, in VASP, 2 runs (8 atoms): 117 to 236 s each on 16 vCPUs (AMD EPYC).", "r²SCAN bands of a bulk crystal, in VASP (8 atoms): 3,842 s on 32 vCPUs (AMD EPYC).", "PBEsol relaxation of a bulk crystal, in VASP, 2 runs (8 atoms): 34 to 178 s each on 16 vCPUs (Intel Xeon).", "PBEsol bands of a bulk crystal, in VASP (8 atoms): 1,099 s on 32 vCPUs (AMD EPYC).", "RPBE relaxation of a bulk crystal, in VASP, 2 runs (8 atoms): 49 to 155 s each on 16 vCPUs (AMD EPYC, Intel Xeon).", "RPBE bands of a bulk crystal, in VASP (8 atoms): 1,544 s on 32 vCPUs (AMD EPYC).", "PBEsol relaxation of a wire, in VASP, 2 runs (14 atoms): 221 to 284 s each on 32 vCPUs (AMD EPYC, Intel Xeon).", "r²SCAN relaxation of a wire, in VASP, 2 runs (14 atoms): 420 to 423 s each on 32 vCPUs (AMD EPYC).", "r²SCAN single point of a wire, in VASP, 5 runs (14 atoms): 269 to 883 s each on 32 vCPUs (AMD EPYC, Intel Xeon).", "r²SCAN relaxation of a wire, in VASP, which ended unfinished (14 atoms): 575 s on 32 vCPUs (AMD EPYC).", "r²SCAN bands of a wire, in VASP (14 atoms): 1,972 s on 32 vCPUs (AMD EPYC).", "r²SCAN single point of a bulk crystal, in VASP (8 atoms): 551 s on 16 vCPUs (AMD EPYC).", "PBEsol bands of a wire, in VASP (14 atoms): 568 s on 32 vCPUs (Intel Xeon).", "PBEsol single point of a wire, in VASP (14 atoms): 197 s on 32 vCPUs (AMD EPYC).", "PBEsol single point of a bulk crystal, in VASP (8 atoms): 290 s on 16 vCPUs (Intel Xeon).", "RPBE bands of a wire, in VASP (14 atoms): 675 s on 32 vCPUs (AMD EPYC).", "RPBE single point of a wire, in VASP (14 atoms): 229 s on 32 vCPUs (AMD EPYC).", "RPBE single point of a bulk crystal, in VASP (8 atoms): 220 s on 16 vCPUs (Intel Xeon)."]}